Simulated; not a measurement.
{"formula": "Cu2Ti3P6TeO24", "space_group": "R3", "property": "band gap", "method": {"name": "HSE06, without phonons or spin–orbit coupling, but for the values that name the coupling", "program": "dft", "known_error": "In our tests on 25 oxides of early transition metals to which it gave 2 to 4 eV, HSE06 missed the measured gap, mostly an edge of absorption, by 0.4 eV on average, and was usually too wide."}, "notes": ["The change that spin–orbit coupling makes to the gap is from HSE06 made self-consistent with it.", "Coordinates of k are in the reciprocal axes of the conventional cell.", "The remaining notes are on the crystal's structure and ground state.", "r²SCAN binds monovalent Cu in oxides too weakly against divalent Cu and the metal, by about 0.1 eV for each Cu atom in our test against measurement. So it makes Cu₂O unstable against CuO and Cu, though the real one is stable."], "structure": {"cell": {"a": 8.662, "c": 21.148}, "sites": [["Cu", "3a", 0, 0, 0.0009], ["Cu", "3a", 0, 0, 0.4949], ["Ti", "3a", 0, 0, 0.1374], ["Ti", "3a", 0, 0, 0.3528], ["Ti", "3a", 0, 0, 0.6378], ["P", "9b", 0.0011, 0.2981, 0.7442], ["P", "9b", 0.0112, 0.72, 0.2465], ["Te", "3a", 0, 0, 0.8547], ["O", "9b", 0.0093, 0.816, 0.1858], ["O", "9b", 0.0032, 0.1871, 0.6882], ["O", "9b", 0.0287, 0.8332, 0.3038], ["O", "9b", -0.0029, 0.1765, 0.4097], ["O", "9b", 0.0363, 0.8297, 0.9221], ["O", "9b", 0.1331, 0.446, 0.4735], ["O", "9b", 0.1771, 0.4769, 0.7433], ["O", "9b", 0.1705, 0.6879, 0.2431]], "relaxed_in": "r²SCAN", "starting_structure": "a calculated one from the Materials Project"}, "values": {"band_gap_eV": 2.12, "gap_type": "direct", "valence_top_at": "Γ", "conduction_bottom_at": "Γ", "least_direct_gap_eV": 2.12, "band_gap_with_spin_orbit_eV": 2.09, "least_direct_gap_with_spin_orbit_eV": 2.09}, "ground_state": {"method": "r²SCAN", "program": "dft", "energy_above_hull_meV_per_atom": 62, "band_gap_eV": 0.68, "band_gap_with_spin_orbit_eV": 0.66, "magnetic_order": "none"}, "notes_on_the_results": {"notes": ["The valence bands are as high at the zone-boundary point k = (0.5, 0, 0.5), to within 0.01 eV."]}, "run_times": {"this_property": ["HSE06 single point with band energies, 2 runs (36 atoms): 27 s (2×2×2 k-mesh, bands at 1 k-point) and 2.0 min (50 k-points, bands at 2 k-points) on 16 vCPUs (AMD EPYC).", "HSE06+SOC single point with band energies (36 atoms, 2×2×2 k-mesh, bands at 1 k-point): 86 s on 32 vCPUs (AMD EPYC).", "Together these used 85 vCPU-minutes."]}}